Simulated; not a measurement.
{"material": "amorphous C₈₂Si₁₈ at 2.931 g/cm³", "family": "covalent amorphous films", "design": {"base": "C", "second": "Si", "second_percent": 18, "third": null, "third_percent": 0, "fourth": null, "fourth_percent": 0, "packing": 98}, "nominal_atomic_percent": {"C": 82.0, "Si": 18.0}, "method": "One cell of this glass, which learned potentials quenched from the melt and DFT then relaxed. One cell's values scatter about the glass's. Springs hindered gas molecules from forming while it was hot, and where there is Si they also hinder any O from bonding to C or H. The density is an input. So fast a quench leaves far more dangling bonds than a real film has, and the composition may really crystallise or unmix. VASP then calculated the cells in r²SCAN+rVV10 at one k-point, without spin. A cell counts as relaxed if no force is over 0.15 eV/Å. A learned potential proposes how the ions follow a strain or a field, and directions in which it slides are pinned. That can leave one cell's modulus a fifth too high. The moduli are Voigt's averages, an upper bound. Neighbours are counted within 0.4 Å of the sum of their covalent radii but not across four-membered rings, and their means are over the atoms other than hydrogen. The mean bond length averages each kind of bond's median, and leaves out bonds to hydrogen. The formation energy is from the elements' crystals and molecules, whose runs had their own cutoff and k-meshes, with no correction. The electrons' responses are plain r²SCAN's. The spectrum is of independent electrons on a finer mesh, with the empty bands raised by HSE06's shift. The index is at 633 nm, from ε∞ in a finite field, with that spectrum's dispersion. A defect's absorption can pull a cell's index below √ε∞.", "check_against_measurements": {"summary": "Against measurements on deposited films, at their measured densities, this method's mean error, and its root-mean-square error in a change, were: Young's modulus 15% high and 31% (9 cases, and 4 with no value); index 31% high and 76% (10 cases, and 7 with no value); dielectric constant κ 4% low and 23% (13 cases, and 1 with no value). Over amorphous materials of all sorts, they were 1% high and 2% for 50 bond lengths, and 1% high and 13% for 53 coordination numbers. The index did no better than predicting no change. No formation energy or thermal conductivity was compared.", "properties": {"Young's modulus": {"bar": "missed, with an error in a change of 31%, against a bar of 22% and 143% for predicting no change", "least_change_taken_as_resolved": "37%"}, "dielectric constant κ": {"bar": "missed, with an error in a change of 23%, against a bar of 15% and 40% for predicting no change", "least_change_taken_as_resolved": "27%"}, "mean bond length": {"bar": "missed, with an error in a change of 2.7% among films, against a bar of 2% and 22% for predicting no change", "least_change_taken_as_resolved": "4%"}, "mean coordination number": {"bar": "missed, with an error in a change of 13% (15% among films), against a bar of 10% and 69% for predicting no change", "least_change_taken_as_resolved": "17%"}}, "failed": {"refractive index": "an error in a change of 76%, against a bar of 3.5% and 18% for predicting no change"}}, "atoms_in_the_cell": {"C": 82, "Si": 18}, "density_g_per_cm3": 2.931, "youngs_modulus_gpa": 390.105, "mean_coordination": 3.72, "mean_bond_length_angstrom": 1.683, "formation_energy_ev_per_atom": 0.555, "pressure_gpa": 1.476, "bulk_modulus_gpa": 234.133, "shear_modulus_gpa": 159.578, "hse06_gap_between_levels_at_gamma_ev": 0.372, "failures": ["It gave no response to a field. Its gap in r²SCAN is under 0.25 eV, which is too narrow for a finite field."], "structure_from_the_learned_potential": {"cubic_cell_side_angstrom": 9.452, "positions_angstrom": {"C": [[1.836, 4.515, 7.875], [2.627, 8.158, 8.273], [9.263, 7.399, 6.757], [3.62, 1.04, 8.625], [2.06, 0.257, 6.667], [5.218, 8.934, 0.69], [1.411, 7.39, 0.716], [2.379, 7.274, 4.816], [3.379, 0.122, 2.877], [8.323, 4.643, 7.64], [1.293, 3.861, 0.726], [5.251, 2.421, 6.695], [3.042, 0.65, 1.513], [0.253, 3.666, 5.348], [2.837, 2.792, 6.433], [4.835, 0.123, 3.096], [2.267, 3.482, 3.197], [1.315, 5.706, 2.419], [1.598, 2.914, 1.888], [8.895, 6.213, 0.04], [5.205, 0.558, 4.457], [4.579, 2.9, 4.44], [6.878, 6.313, 2.231], [8.77, 1.523, 6.171], [4.401, 5.095, 0.569], [0.366, 2.115, 2.382], [8.365, 8.911, 1.762], [4.241, 0.641, 0.559], [4.073, 2.78, 1.77], [2.402, 4.976, 3.328], [2.735, 2.139, 1.266], [1.929, 8.421, 0.006], [5.698, 7.248, 8.575], [8.167, 5.119, 8.97], [1.87, 0.275, 0.648], [8.29, 0.6, 5.004], [3.916, 5.225, 2.967], [6.31, 9.364, 9.199], [1.799, 5.863, 8.281], [1.352, 3.536, 8.769], [3.24, 5.212, 5.871], [5.29, 7.594, 5.025], [5.007, 1.958, 0.895], [0.982, 6.176, 0.032], [4.32, 6.498, 0.966], [3.515, 2.579, 3.394], [8.793, 0.776, 7.51], [4.9, 7.526, 0.23], [4.627, 4.554, 8.759], [3.206, 9.37, 7.629], [6.617, 8.324, 8.365], [2.672, 4.114, 6.738], [5.858, 1.972, 4.479], [2.134, 5.627, 4.823], [7.712, 2.678, 6.237], [6.322, 2.29, 5.908], [4.474, 4.289, 1.824], [7.364, 4.196, 0.245], [7.267, 9.08, 5.552], [7.163, 0.34, 2.147], [4.089, 6.655, 2.417], [0.71, 5.065, 5.119], [5.793, 9.097, 2.174], [6.004, 8.898, 5.109], [7.77, 3.384, 7.567], [3.605, 6.496, 6.69], [3.469, 9.201, 6.145], [3.887, 0.837, 5.188], [1.298, 2.107, 8.319], [3.711, 7.65, 5.648], [2.628, 6.852, 7.741], [8.298, 3.603, 5.143], [0.144, 9.33, 4.487], [2.955, 1.157, 3.911], [1.744, 1.843, 6.79], [1.318, 7.283, 2.158], [2.334, 1.504, 9.267], [7.208, 3.028, 8.875], [1.196, 5.152, 1.084], [4.045, 2.258, 5.778], [0.009, 1.259, 8.591], [0.638, 2.245, 5.781]], "Si": [[5.222, 5.844, 7.542], [7.989, 8.568, 7.185], [1.107, 1.451, 4.043], [9.163, 5.692, 3.536], [6.533, 4.553, 1.859], [4.696, 4.736, 4.651], [5.66, 7.341, 3.121], [6.738, 1.534, 0.461], [4.824, 2.682, 8.484], [1.036, 8.339, 5.82], [2.777, 7.794, 3.094], [7.387, 1.53, 3.572], [8.338, 3.503, 3.128], [0.098, 0.733, 1.03], [7.904, 7.231, 1.11], [8.785, 5.755, 6.237], [6.412, 5.979, 5.558], [9.305, 8.063, 3.174]]}}, "structure_relaxed_by_dft": {"cubic_cell_side_angstrom": 9.452, "positions_angstrom": {"C": [[1.82, 4.513, 7.858], [2.594, 8.174, 8.245], [9.306, 7.436, 6.839], [3.657, 1.03, 8.632], [2.066, 0.265, 6.675], [5.251, 8.903, 0.722], [1.408, 7.398, 0.709], [2.36, 7.272, 4.804], [3.392, 0.104, 2.872], [8.282, 4.646, 7.624], [1.288, 3.863, 0.731], [5.228, 2.401, 6.684], [3.046, 0.62, 1.506], [0.209, 3.702, 5.353], [2.834, 2.792, 6.427], [4.851, 0.116, 3.083], [2.183, 3.409, 3.254], [1.218, 5.7, 2.432], [1.59, 2.904, 1.861], [8.895, 6.228, 0.014], [5.208, 0.541, 4.452], [4.575, 2.882, 4.436], [7.116, 6.231, 2.446], [8.761, 1.54, 6.157], [4.418, 5.066, 0.582], [0.33, 2.125, 2.343], [8.378, 8.897, 1.778], [4.258, 0.61, 0.573], [4.061, 2.766, 1.816], [2.325, 4.964, 3.347], [2.736, 2.128, 1.252], [1.888, 8.435, 9.435], [5.692, 7.261, 8.546], [8.142, 5.114, 8.968], [1.874, 0.277, 0.643], [8.321, 0.615, 4.984], [3.855, 5.189, 2.965], [6.325, 9.365, 9.211], [1.792, 5.864, 8.263], [1.348, 3.546, 8.764], [3.202, 5.215, 5.851], [5.287, 7.603, 5.041], [5.013, 1.934, 0.95], [1.009, 6.174, 0.028], [4.372, 6.463, 0.978], [3.539, 2.556, 3.366], [8.769, 0.804, 7.494], [4.941, 7.504, 0.244], [4.651, 4.536, 8.768], [3.237, 9.364, 7.632], [6.601, 8.347, 8.332], [2.66, 4.107, 6.723], [5.852, 1.969, 4.475], [2.08, 5.632, 4.808], [7.688, 2.666, 6.202], [6.302, 2.265, 5.899], [4.461, 4.266, 1.845], [7.315, 4.204, 0.229], [7.303, 9.067, 5.516], [7.175, 0.3, 2.18], [4.129, 6.602, 2.434], [0.64, 5.113, 5.133], [5.806, 9.053, 2.177], [6.021, 8.903, 5.099], [7.73, 3.388, 7.525], [3.569, 6.501, 6.666], [3.471, 9.194, 6.147], [3.877, 0.826, 5.176], [1.302, 2.107, 8.336], [3.702, 7.655, 5.638], [2.608, 6.851, 7.706], [8.272, 3.569, 5.061], [0.203, 9.42, 4.478], [2.989, 1.139, 3.902], [1.732, 1.856, 6.81], [1.321, 7.275, 2.152], [2.354, 1.507, 9.276], [7.119, 3.031, 8.822], [1.157, 5.149, 1.083], [4.036, 2.244, 5.762], [9.45, 1.267, 8.576], [0.617, 2.289, 5.825]], "Si": [[5.188, 5.844, 7.556], [7.98, 8.59, 7.163], [1.175, 1.645, 4.038], [8.979, 5.794, 3.526], [6.606, 4.485, 1.914], [4.657, 4.72, 4.65], [5.713, 7.246, 3.167], [6.757, 1.541, 0.494], [4.923, 2.676, 8.493], [1.033, 8.368, 5.801], [2.807, 7.762, 3.079], [7.372, 1.499, 3.569], [8.404, 3.404, 3.121], [0.094, 0.742, 1.014], [7.932, 7.245, 1.109], [8.782, 5.829, 6.284], [6.373, 5.999, 5.569], [9.378, 8.129, 3.206]]}}, "run_times": ["melt and quenches on learned NEPs in LAMMPS, and an anneal on PET-MAD-S 1.6, 6 runs (100 atoms): 3,274 to 9,368 s each on 4 vCPUs (AMD EPYC, Intel Xeon).", "r²SCAN+rVV10 relaxation in VASP, 4 runs (100 atoms): 206 to 618 s each on 16 vCPUs (AMD EPYC, Intel Xeon).", "a step, with no result, 3 runs: 25 to 43 s each on 16 vCPUs (AMD EPYC, Intel Xeon).", "r²SCAN+rVV10 elastic constants in VASP, 4 runs (100 atoms): 429 to 742 s each on 16 vCPUs (AMD EPYC, Intel Xeon).", "HSE06 levels in VASP, 3 runs (100 atoms): 55 to 89 s each on 16 vCPUs (AMD EPYC, Intel Xeon).", "r²SCAN optical spectrum in VASP, 3 runs (100 atoms): 210 to 325 s each on 16 vCPUs (AMD EPYC, Intel Xeon)."]}